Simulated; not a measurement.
{"formula": "RaPu(PO4)2", "space_group": "C2/c", "property": "electric field gradients and quadrupole couplings", "method": {"name": "r²SCAN+U (U = 1 eV on Pu)", "program": "dft", "known_error": "In our tests on 74 crystals, none a known magnet or with a U, 83 quadrupole couplings lay typically 10% from the measured ones, but small ones can be far off, and in four salts with nearly degenerate d orbitals Fe's Mössbauer splittings were mostly 1.6 to 3 times too large."}, "notes": ["The gradients are for atoms at rest. Vzz is the tensor's principal value of largest size. A coupling is the size of eQVzz/h, for the isotope's tabulated quadrupole moment Q (Stone, IAEA, INDC(NDS)-0833, 2021). A site's number counts its element's sites in the structure's order.", "Spin–orbit coupling is left out, which can move the gradients at and beside Pu. In our tests it moved some heavy elements' by next to nothing, and Bi's in Bi₂Se₃ by over half.", "We haven't compared a gradient at Ra with measurement, so the known error doesn't cover it.", "The gradients are those of the magnetic state, whose order, uneven filling of the orbitals or slight distortion can give a site a gradient or an asymmetry that the structure's symmetry forbids. Where it makes a site's atoms differ, the largest is given. An NQR line leaves out the hyperfine field of that order, which would split it.", "The remaining notes are on the crystal's structure and ground state.", "Nearly all the compounds of Ra from which the hull is built are copies of like elements' compounds, so a missing competing phase is likelier than usual.", "r²SCAN+U can choose the wrong magnetic order, or give one to a crystal that really has none."], "caution": "Some of these results are doubtful; see the notes after them.", "values": {"sites": {"Ra": {"Vzz_1e21_V_per_m2": -16.9, "asymmetry": 0.76}, "Pu": {"Vzz_1e21_V_per_m2": null}, "P": {"Vzz_1e21_V_per_m2": -0.7, "asymmetry": 0.89}, "O1": {"Vzz_1e21_V_per_m2": 7.15, "asymmetry": 0.7, "Vzz_axis": "towards a neighbouring P", "isotope": "17O", "quadrupole_coupling_size_MHz": 4.43, "highest_NQR_line_MHz": 1.23}, "O2": {"Vzz_1e21_V_per_m2": 8.48, "asymmetry": 0.2, "Vzz_axis": "towards a neighbouring P", "isotope": "17O", "quadrupole_coupling_size_MHz": 5.25, "highest_NQR_line_MHz": 1.56}, "O3": {"Vzz_1e21_V_per_m2": 7.81, "asymmetry": 0.34, "Vzz_axis": "towards a neighbouring P", "isotope": "17O", "quadrupole_coupling_size_MHz": 4.84, "highest_NQR_line_MHz": 1.42}, "O4": {"Vzz_1e21_V_per_m2": 7.1, "asymmetry": 0.43, "Vzz_axis": "at 12° to its shortest bond (to P)", "isotope": "17O", "quadrupole_coupling_size_MHz": 4.4, "highest_NQR_line_MHz": 1.28}}}, "structure": {"cell": {"a": 13.084, "b": 5.363, "c": 9.407, "beta": 102.61}, "sites": [["Ra", "4c", 0.25, 0.25, 0], ["Pu", "4e", 0, 0.1784, 0.25], ["P", "8f", 0.088, 0.2614, 0.6126], ["O", "8f", 0.0273, 0.1832, 0.9074], ["O", "8f", 0.1083, 0.4824, 0.1861], ["O", "8f", 0.1211, 0.2761, 0.465], ["O", "8f", 0.1488, 0.0503, 0.7074]], "relaxed_in": "r²SCAN+U (U = 1 eV on Pu)", "starting_structure": "a guess, made by putting other elements into another crystal's structure, with its cell estimated from like compounds, by learned potentials and a fit to DFT's volumes"}, "ground_state": {"method": "r²SCAN+U", "program": "dft", "energy_above_hull_meV_per_atom": 0, "magnetic_order": "ferromagnetic", "kind_of_order_is_decided_in_this_method": false}, "notes_on_the_results": {"notes": ["In 10²¹ V/m², Vzz comes out as +39.6 (asymmetry 0.45) at Pu. That isn't given as a value, since the f shell may be partly filled, and this calculation can't be relied on for which of its orbitals are filled.", "By Löwdin's projections, O1's p orbital along the axis of Vzz holds 1.55 electrons, and the two across it 1.74 each on average; O2's p orbital along the axis of Vzz holds 1.53 electrons, and the two across it 1.75 each on average; O3's p orbital along the axis of Vzz holds 1.54 electrons, and the two across it 1.74 each on average. These counts move charge from anions to cations, so they compare only between sites with like neighbours, and to about 0.03 electron. In our tests such counts followed large changes of a gradient, but not always those of about 10%.", "Where the asymmetry is near 1, Vzz's sign and axis say little.", "The remaining notes are on the crystal's structure and ground state.", "The ground state's moments on plutonium are the spins alone, without the orbital moments that spin–orbit coupling brings. The real moments on plutonium, and their order, may be quite different, or they may vanish.", "The magnetic order is undecided, since the lowest states are too close to rank with confidence.", "The gap depends on the order: in r²SCAN+U and on the same k-points, another state, with opposed spins and no net moment, has a gap that is 0.10 eV wider.", "The electrons with a U may settle in several states, and this is the lowest that a search found in this cell."]}, "run_times": {"this_property": ["r²SCAN+U single point with electric field gradients (24 atoms, 120 k-points, spin-polarised): 56 s on 16 vCPUs (Intel Xeon).", "r²SCAN+U single point (24 atoms, 120 k-points, spin-polarised): 95 s on 16 vCPUs (Intel Xeon).", "Together these used 40 vCPU-minutes."]}}